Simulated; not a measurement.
{"material": "amorphous Nb₀.₆Si₀.₄O₁.₉₇N₀.₂₂ on GaN", "family": "amorphous insulators on GaN and silicon carbide", "design": {"channel": "GaN", "host": "Nb", "guest": "Si", "share": 0.4, "nitrogen": 0.1}, "what": "one periodic stack of amorphous Nb₀.₆Si₀.₄O₁.₉₇N₀.₂₂ and GaN(0001), with two interfaces", "formula": "Ga120Nb21H18N129O76Si14", "method": "Quenched from the melt with the learned potential PET-MAD, and partly relaxed in r²SCAN with the channel's inner planes held. The barriers use this stack's line-up, HSE06 edges for the channel, and dielectric-dependent PBE0 edges for the vibrating glass. The channel is two mirrored halves, whose backs are capped with hydrogen and face each other across a gap.", "check_against_measurements": {"summary": "Barriers for holes were compared with 18 photoemission values from three groups, mostly of simple oxides on GaN. A change of insulator within one group's values was 0.63 eV off, against 1.03 eV for predicting no change, but among the metal oxides alone it was hardly better than predicting no change. Barriers for electrons failed the same check (1.6 eV off, no better than no change), and oxynitrides, the interface's own dipole and the other properties are unchecked.", "properties": {"barrier for holes": {"bar": "missed, with an error in a change of 0.63 eV, where 0.5 was allowed and predicting no change gives 1.03", "least_change_taken_as_resolved": "0.65 eV"}}, "failed": {"barrier for electrons": "an error in a change of 1.63 eV, against a bar of 0.50 and 1.60 for predicting no change"}}, "known_limit": "Against 12 measured cases on GaN and SiC, ten of this method's conduction edges were within about 0.8 eV, as often high as low. MgO's was about 3 eV too low, and that of an oxide of Al and Ti 1.5 eV too high. So a change in the barrier for electrons between insulators was no better than predicting none.", "caveats": ["By our own rule, a cell is partly crystallised if its cations' strongest Bragg peak is over half a perfect crystal's. Glassy ones have 0.15 to 0.4 of it, and some lie between.", "The hybrid's gaps of these glasses can miss those of real films by about 2 eV either way. Silica's is 9.9 eV against a measured 8.9 (Afanas'ev and Stesmans, 2000), and MgO's barriers on GaN are 2.3 eV for holes and 0.1 for electrons, against a measured 1.2 and 2.8 (Supardan and colleagues, 2019)."], "quench_ps": 13.8, "partly_crystallised": false, "strongest_bragg_peak_of_the_cations": 0.271, "barriers_ev": {"electrons": 1.354, "holes": 0.792}, "r2scan_gap_at_one_k_point_ev": 2.048, "largest_force_left_ev_angstrom": 0.078, "structure_from_learned_potential": {"lattice_angstrom": [[9.567, 5.524, 0.0], [-9.567, 5.524, 0.0], [0.0, 0.0, 47.872]], "sites_fractional": [["Ga", 0.0025, 0.5031, 0.5883], ["Ga", 0.1745, 0.8445, 0.588], ["Ga", 0.0036, 0.003, 0.5845], ["Ga", 0.1701, 0.3323, 0.5867], ["Ga", 0.339, 0.6688, 0.5855], ["Ga", 0.3425, 0.169, 0.5849], ["Ga", 0.5058, 0.5048, 0.5814], ["Ga", 0.6729, 0.8391, 0.5858], ["Ga", 0.5045, 0.0011, 0.5852], ["Ga", 0.6707, 0.3382, 0.5859], ["Ga", 0.8381, 0.6705, 0.5848], ["Ga", 0.8379, 0.1739, 0.5887], ["N", 0.1696, 0.6715, 0.5754], ["N", 0.3394, 0.0011, 0.5716], ["N", 0.1731, 0.1687, 0.5726], ["N", 0.3335, 0.4989, 0.5718], ["N", 0.5038, 0.8311, 0.5718], ["N", 0.5062, 0.337, 0.5716], ["N", 0.6735, 0.6735, 0.5716], ["N", 0.8384, 0.0091, 0.5727], ["N", 0.6728, 0.1735, 0.573], ["N", 0.8389, 0.5041, 0.5727], ["N", 0.0049, 0.8361, 0.5727], ["N", 0.0056, 0.338, 0.5741], ["Ga", 0.1666, 0.6675, 0.533], ["Ga", 0.3339, 0.9994, 0.5316], ["Ga", 0.1678, 0.1673, 0.5318], ["Ga", 0.3322, 0.4995, 0.5313], ["Ga", 0.5006, 0.8328, 0.5316], ["Ga", 0.5009, 0.3328, 0.5311], ["Ga", 0.6683, 0.6688, 0.5311], ["Ga", 0.8336, 0.0018, 0.532], ["Ga", 0.6679, 0.1676, 0.5322], ["Ga", 0.8342, 0.5002, 0.532], ["Ga", 0.0012, 0.8337, 0.5319], ["Ga", 0.0002, 0.3336, 0.5327], ["N", 0.0, 0.5, 0.5185], ["N", 0.1667, 0.8333, 0.5185], ["N", 0.0, 0.0, 0.5185], ["N", 0.1667, 0.3333, 0.5185], ["N", 0.3333, 0.6667, 0.5185], ["N", 0.3333, 0.1667, 0.5185], ["N", 0.5, 0.5, 0.5185], ["N", 0.6667, 0.8333, 0.5185], ["N", 0.5, 0.0, 0.5185], ["N", 0.6667, 0.3333, 0.5185], ["N", 0.8333, 0.6667, 0.5185], ["N", 0.8333, 0.1667, 0.5185], ["Ga", 0.0, 0.5, 0.4776], ["Ga", 0.1667, 0.8333, 0.4776], ["Ga", 0.0, 0.0, 0.4776], ["Ga", 0.1667, 0.3333, 0.4776], ["Ga", 0.3333, 0.6667, 0.4776], ["Ga", 0.3333, 0.1667, 0.4776], ["Ga", 0.5, 0.5, 0.4776], ["Ga", 0.6667, 0.8333, 0.4776], ["Ga", 0.5, 0.0, 0.4776], ["Ga", 0.6667, 0.3333, 0.4776], ["Ga", 0.8333, 0.6667, 0.4776], ["Ga", 0.8333, 0.1667, 0.4776], ["N", 0.1667, 0.6667, 0.4642], ["N", 0.3333, 1.0, 0.4642], ["N", 0.1667, 0.1667, 0.4642], ["N", 0.3333, 0.5, 0.4642], ["N", 0.5, 0.8333, 0.4642], ["N", 0.5, 0.3333, 0.4642], ["N", 0.6667, 0.6667, 0.4642], ["N", 0.8333, 1.0, 0.4642], ["N", 0.6667, 0.1667, 0.4642], ["N", 0.8333, 0.5, 0.4642], ["N", 0.0, 0.8333, 0.4642], ["N", 1.0, 0.3333, 0.4642], ["Ga", 0.1667, 0.6667, 0.4233], ["Ga", 0.3333, 1.0, 0.4233], ["Ga", 0.1667, 0.1667, 0.4233], ["Ga", 0.3333, 0.5, 0.4233], ["Ga", 0.5, 0.8333, 0.4233], ["Ga", 0.5, 0.3333, 0.4233], ["Ga", 0.6667, 0.6667, 0.4233], ["Ga", 0.8333, 1.0, 0.4233], ["Ga", 0.6667, 0.1667, 0.4233], ["Ga", 0.8333, 0.5, 0.4233], ["Ga", 0.0, 0.8333, 0.4233], ["Ga", 1.0, 0.3333, 0.4233], ["N", 0.0, 0.5, 0.41], ["N", 0.1667, 0.8333, 0.41], ["N", 0.0, 0.0, 0.41], ["N", 0.1667, 0.3333, 0.41], ["N", 0.3333, 0.6667, 0.41], ["N", 0.3333, 0.1667, 0.41], ["N", 0.5, 0.5, 0.41], ["N", 0.6667, 0.8333, 0.41], ["N", 0.5, 0.0, 0.41], ["N", 0.6667, 0.3333, 0.41], ["N", 0.8333, 0.6667, 0.41], ["N", 0.8333, 0.1667, 0.41], ["Ga", 0.0, 0.5, 0.3691], ["Ga", 0.1667, 0.8333, 0.3691], ["Ga", 0.0, 0.0, 0.3691], ["Ga", 0.1667, 0.3333, 0.3691], ["Ga", 0.3333, 0.6667, 0.3691], ["Ga", 0.3333, 0.1667, 0.3691], ["Ga", 0.5, 0.5, 0.3691], ["Ga", 0.6667, 0.8333, 0.3691], ["Ga", 0.5, 0.0, 0.3691], ["Ga", 0.6667, 0.3333, 0.3691], ["Ga", 0.8333, 0.6667, 0.3691], ["Ga", 0.8333, 0.1667, 0.3691], ["N", 0.1667, 0.6667, 0.3557], ["N", 0.3333, 1.0, 0.3557], ["N", 0.1667, 0.1667, 0.3557], ["N", 0.3333, 0.5, 0.3557], ["N", 0.5, 0.8333, 0.3557], ["N", 0.5, 0.3333, 0.3557], ["N", 0.6667, 0.6667, 0.3557], ["N", 0.8333, 1.0, 0.3557], ["N", 0.6667, 0.1667, 0.3557], ["N", 0.8333, 0.5, 0.3557], ["N", 0.0, 0.8333, 0.3557], ["N", 1.0, 0.3333, 0.3557], ["H", 0.3333, 1.0, 0.3344], ["H", 0.1667, 0.1667, 0.3344], ["H", 0.3333, 0.5, 0.3344], ["H", 0.5, 0.8333, 0.3344], ["H", 0.6667, 0.6667, 0.3344], ["H", 0.6667, 0.1667, 0.3344], ["H", 0.8333, 0.5, 0.3344], ["H", 0.0, 0.8333, 0.3344], ["H", 1.0, 0.3333, 0.3344], ["Ga", 0.9953, 0.5009, 0.9967], ["Ga", 0.1711, 0.8383, 0.9982], ["Ga", 0.0019, 0.0012, 0.9996], ["Ga", 0.1657, 0.3324, 0.007], ["Ga", 0.336, 0.6696, 0.0058], ["Ga", 0.3388, 0.1716, 0.0012], ["Ga", 0.5065, 0.5046, 0.999], ["Ga", 0.674, 0.8352, 0.0002], ["Ga", 0.5086, 0.0074, 0.9976], ["Ga", 0.6671, 0.3366, 0.0023], ["Ga", 0.8313, 0.6644, 0.9986], ["Ga", 0.8356, 0.1668, 0.0009], ["N", 0.1668, 0.6679, 0.0115], ["N", 0.3399, 0.0021, 0.0127], ["N", 0.169, 0.1682, 0.0146], ["N", 0.3347, 0.5009, 0.0131], ["N", 0.5042, 0.8367, 0.0123], ["N", 0.4997, 0.3384, 0.0144], ["N", 0.6696, 0.6683, 0.0146], ["N", 0.8379, 0.0017, 0.0141], ["N", 0.6705, 0.1698, 0.0139], ["N", 0.8358, 0.5035, 0.0142], ["N", 0.0012, 0.8316, 0.012], ["N", 0.0015, 0.3382, 0.013], ["Ga", 0.1642, 0.6667, 0.0539], ["Ga", 0.3346, 0.9998, 0.0536], ["Ga", 0.1667, 0.1648, 0.0553], ["Ga", 0.3355, 0.5003, 0.0554], ["Ga", 0.5028, 0.8362, 0.0543], ["Ga", 0.5001, 0.3343, 0.0546], ["Ga", 0.6679, 0.6669, 0.0543], ["Ga", 0.8343, 0.9999, 0.0544], ["Ga", 0.6667, 0.1669, 0.0543], ["Ga", 0.8338, 0.5013, 0.0542], ["Ga", 0.9993, 0.8322, 0.0533], ["Ga", 0.9981, 0.3343, 0.0546], ["N", 0.0, 0.5, 0.0676], ["N", 0.1667, 0.8333, 0.0676], ["N", 0.0, 0.0, 0.0676], ["N", 0.1667, 0.3333, 0.0676], ["N", 0.3333, 0.6667, 0.0676], ["N", 0.3333, 0.1667, 0.0676], ["N", 0.5, 0.5, 0.0676], ["N", 0.6667, 0.8333, 0.0676], ["N", 0.5, 0.0, 0.0676], ["N", 0.6667, 0.3333, 0.0676], ["N", 0.8333, 0.6667, 0.0676], ["N", 0.8333, 0.1667, 0.0676], ["Ga", 0.0, 0.5, 0.1085], ["Ga", 0.1667, 0.8333, 0.1085], ["Ga", 0.0, 0.0, 0.1085], ["Ga", 0.1667, 0.3333, 0.1085], ["Ga", 0.3333, 0.6667, 0.1085], ["Ga", 0.3333, 0.1667, 0.1085], ["Ga", 0.5, 0.5, 0.1085], ["Ga", 0.6667, 0.8333, 0.1085], ["Ga", 0.5, 0.0, 0.1085], ["Ga", 0.6667, 0.3333, 0.1085], ["Ga", 0.8333, 0.6667, 0.1085], ["Ga", 0.8333, 0.1667, 0.1085], ["N", 0.1667, 0.6667, 0.1219], ["N", 0.3333, 1.0, 0.1219], ["N", 0.1667, 0.1667, 0.1219], ["N", 0.3333, 0.5, 0.1219], ["N", 0.5, 0.8333, 0.1219], ["N", 0.5, 0.3333, 0.1219], ["N", 0.6667, 0.6667, 0.1219], ["N", 0.8333, 1.0, 0.1219], ["N", 0.6667, 0.1667, 0.1219], ["N", 0.8333, 0.5, 0.1219], ["N", 0.0, 0.8333, 0.1219], ["N", 1.0, 0.3333, 0.1219], ["Ga", 0.1667, 0.6667, 0.1628], ["Ga", 0.3333, 1.0, 0.1628], ["Ga", 0.1667, 0.1667, 0.1628], ["Ga", 0.3333, 0.5, 0.1628], ["Ga", 0.5, 0.8333, 0.1628], ["Ga", 0.5, 0.3333, 0.1628], ["Ga", 0.6667, 0.6667, 0.1628], ["Ga", 0.8333, 1.0, 0.1628], ["Ga", 0.6667, 0.1667, 0.1628], ["Ga", 0.8333, 0.5, 0.1628], ["Ga", 0.0, 0.8333, 0.1628], ["Ga", 1.0, 0.3333, 0.1628], ["N", 0.0, 0.5, 0.1761], ["N", 0.1667, 0.8333, 0.1761], ["N", 0.0, 0.0, 0.1761], ["N", 0.1667, 0.3333, 0.1761], ["N", 0.3333, 0.6667, 0.1761], ["N", 0.3333, 0.1667, 0.1761], ["N", 0.5, 0.5, 0.1761], ["N", 0.6667, 0.8333, 0.1761], ["N", 0.5, 0.0, 0.1761], ["N", 0.6667, 0.3333, 0.1761], ["N", 0.8333, 0.6667, 0.1761], ["N", 0.8333, 0.1667, 0.1761], ["Ga", 0.0, 0.5, 0.217], ["Ga", 0.1667, 0.8333, 0.217], ["Ga", 0.0, 0.0, 0.217], ["Ga", 0.1667, 0.3333, 0.217], ["Ga", 0.3333, 0.6667, 0.217], ["Ga", 0.3333, 0.1667, 0.217], ["Ga", 0.5, 0.5, 0.217], ["Ga", 0.6667, 0.8333, 0.217], ["Ga", 0.5, 0.0, 0.217], ["Ga", 0.6667, 0.3333, 0.217], ["Ga", 0.8333, 0.6667, 0.217], ["Ga", 0.8333, 0.1667, 0.217], ["N", 0.1667, 0.6667, 0.2304], ["N", 0.3333, 1.0, 0.2304], ["N", 0.1667, 0.1667, 0.2304], ["N", 0.3333, 0.5, 0.2304], ["N", 0.5, 0.8333, 0.2304], ["N", 0.5, 0.3333, 0.2304], ["N", 0.6667, 0.6667, 0.2304], ["N", 0.8333, 1.0, 0.2304], ["N", 0.6667, 0.1667, 0.2304], ["N", 0.8333, 0.5, 0.2304], ["N", 0.0, 0.8333, 0.2304], ["N", 1.0, 0.3333, 0.2304], ["H", 0.3333, 1.0, 0.2517], ["H", 0.1667, 0.1667, 0.2517], ["H", 0.3333, 0.5, 0.2517], ["H", 0.5, 0.8333, 0.2517], ["H", 0.6667, 0.6667, 0.2517], ["H", 0.6667, 0.1667, 0.2517], ["H", 0.8333, 0.5, 0.2517], ["H", 0.0, 0.8333, 0.2517], ["H", 1.0, 0.3333, 0.2517], ["O", 0.9885, 0.8725, 0.8026], ["O", 0.9575, 0.6214, 0.8061], ["O", 0.2936, 0.5099, 0.678], ["Si", 0.2206, 0.1658, 0.8336], ["Nb", 0.8903, 0.0365, 0.7468], ["Si", 0.0418, 0.7701, 0.7897], ["O", 0.5137, 0.3273, 0.7491], ["O", 0.0249, 0.7588, 0.7563], ["Nb", 0.609, 0.6612, 0.7523], ["O", 0.4753, 0.4316, 0.6671], ["O", 0.7347, 0.8576, 0.7691], ["O", 0.4592, 0.573, 0.7714], ["Nb", 0.6822, 0.9996, 0.6436], ["Nb", 0.6835, 0.4069, 0.7659], ["N", 0.9596, 0.9405, 0.7286], ["O", 0.8965, 0.0715, 0.7908], ["O", 0.03, 0.2251, 0.7532], ["Si", 0.3348, 0.9898, 0.8038], ["O", 0.3392, 0.238, 0.8573], ["O", 0.5634, 0.0259, 0.9607], ["O", 0.4284, 0.9842, 0.829], ["O", 0.6498, 0.3493, 0.9649], ["O", 0.9675, 0.4783, 0.627], ["N", 0.293, 0.7297, 0.7496], ["Nb", 0.0137, 0.0833, 0.8929], ["O", 0.3488, 0.6323, 0.6235], ["O", 0.7868, 0.6396, 0.9599], ["Nb", 0.6505, 0.5098, 0.8795], ["Nb", 0.8288, 0.3401, 0.6492], ["Nb", 0.0229, 0.8167, 0.7176], ["O", 0.8265, 0.6719, 0.624], ["O", 0.9929, 0.8398, 0.676], ["O", 0.7652, 0.8449, 0.8251], ["O", 0.1934, 0.2481, 0.8982], ["N", 0.9562, 0.4964, 0.959], ["O", 0.7883, 0.5358, 0.9049], ["Nb", 0.7153, 0.0868, 0.9357], ["Si", 0.5679, 0.9782, 0.836], ["Nb", 0.3466, 0.4868, 0.642], ["N", 0.5459, 0.9805, 0.6215], ["O", 0.277, 0.0938, 0.8117], ["O", 0.1973, 0.8707, 0.9599], ["Si", 0.9424, 0.6246, 0.8404], ["O", 0.9182, 0.3988, 0.6855], ["Nb", 0.7628, 0.315, 0.8343], ["O", 0.3289, 0.3225, 0.7101], ["O", 0.4135, 0.0294, 0.7736], ["O", 0.7576, 0.0299, 0.7216], ["O", 0.9296, 0.2999, 0.8157], ["O", 0.7096, 0.688, 0.6671], ["N", 0.1857, 0.3217, 0.6277], ["O", 0.8874, 0.1193, 0.9087], ["O", 0.8353, 0.8941, 0.8763], ["Si", 0.2879, 0.0349, 0.6422], ["O", 0.5151, 0.5091, 0.6203], ["O", 0.0527, 0.0225, 0.9632], ["O", 0.7756, 0.384, 0.7339], ["Si", 0.3381, 0.2426, 0.8917], ["O", 0.6217, 0.5592, 0.7199], ["O", 0.9258, 0.4805, 0.851], ["O", 0.2173, 0.9186, 0.7172], ["O", 0.0051, 0.002, 0.6232], ["O", 0.6559, 0.6847, 0.916], ["Si", 0.7518, 0.9297, 0.8], ["O", 0.726, 0.5903, 0.7715], ["Nb", 0.5169, 0.3773, 0.7059], ["O", 0.6498, 0.3701, 0.8563], ["Si", 0.1868, 0.5547, 0.7494], ["Nb", 0.659, 0.5163, 0.6478], ["O", 0.7005, 0.8284, 0.9628], ["O", 0.6242, 0.9567, 0.8057], ["O", 0.3808, 0.1652, 0.6218], ["O", 0.7402, 0.2546, 0.9218], ["O", 0.5634, 0.7654, 0.7261], ["Si", 0.51, 0.0803, 0.6859], ["Si", 0.6636, 0.6769, 0.9499], ["O", 0.6233, 0.9151, 0.9123], ["O", 0.204, 0.8349, 0.7981], ["O", 0.8882, 0.0116, 0.6662], ["O", 0.0559, 0.7846, 0.8499], ["O", 0.9205, 0.6242, 0.707], ["Nb", 0.8686, 0.8376, 0.6502], ["O", 0.0954, 0.2624, 0.6873], ["N", 0.4985, 0.9703, 0.7126], ["O", 0.807, 0.6419, 0.8493], ["O", 0.6036, 0.8762, 0.6758], ["O", 0.5498, 0.8607, 0.858], ["O", 0.3786, 0.0058, 0.6649], ["O", 0.6601, 0.1493, 0.6696], ["O", 0.0394, 0.5133, 0.7349], ["Nb", 0.3529, 0.9084, 0.7411], ["O", 0.1503, 0.4767, 0.78], ["O", 0.2422, 0.473, 0.7302], ["O", 0.3318, 0.1715, 0.9634], ["O", 0.1873, 0.8931, 0.6252], ["O", 0.3187, 0.1085, 0.9088], ["Nb", 0.1977, 0.0218, 0.9427], ["O", 0.8499, 0.1503, 0.9634], ["Si", 0.9122, 0.4768, 0.7142], ["Nb", 0.9388, 0.8682, 0.8413], ["Nb", 0.644, 0.8044, 0.885], ["O", 0.1853, 0.2682, 0.8143], ["O", 0.0447, 0.962, 0.9124], ["Nb", 0.7953, 0.4396, 0.9399], ["O", 0.5146, 0.5553, 0.9626], ["O", 0.2024, 0.1007, 0.661], ["O", 0.6915, 0.3731, 0.6252], ["O", 0.7204, 0.8606, 0.6238], ["O", 0.6867, 0.1297, 0.8481], ["O", 0.4949, 0.2004, 0.7013], ["O", 0.6958, 0.4293, 0.6768], ["Nb", 0.073, 0.156, 0.6538], ["Nb", 0.054, 0.2904, 0.793], ["N", 0.6922, 0.3188, 0.7996], ["Si", 0.6074, 0.9039, 0.7086], ["Si", 0.2327, 0.3907, 0.7026], ["O", 0.485, 0.3812, 0.899], ["N", 0.0647, 0.0596, 0.8508], ["O", 0.5741, 0.6258, 0.8672], ["N", 0.8468, 0.1948, 0.6299]]}, "structure_after_r2scan": {"lattice_angstrom": [[9.567, 5.524, 0.0], [-9.567, 5.524, 0.0], [0.0, 0.0, 47.872]], "sites_fractional": [["Ga", 0.9967, 0.4976, 0.5888], ["Ga", 0.1691, 0.8408, 0.588], ["Ga", 0.9984, 0.9981, 0.5846], ["Ga", 0.1649, 0.3284, 0.587], ["Ga", 0.3346, 0.6654, 0.5861], ["Ga", 0.3377, 0.1654, 0.5853], ["Ga", 0.5, 0.5008, 0.5819], ["Ga", 0.6678, 0.8339, 0.5857], ["Ga", 0.4992, 0.9965, 0.5855], ["Ga", 0.6659, 0.3341, 0.5857], ["Ga", 0.8324, 0.6655, 0.5852], ["Ga", 0.8325, 0.1683, 0.589], ["N", 0.1647, 0.6674, 0.5758], ["N", 0.3348, 0.9981, 0.5717], ["N", 0.1682, 0.1647, 0.5729], ["N", 0.3288, 0.4955, 0.5719], ["N", 0.4994, 0.8274, 0.5718], ["N", 0.5016, 0.3334, 0.5717], ["N", 0.6684, 0.6685, 0.5717], ["N", 0.8334, 0.0044, 0.5727], ["N", 0.6681, 0.169, 0.5732], ["N", 0.8346, 0.5001, 0.573], ["N", 0.9993, 0.8313, 0.5727], ["N", 0.0002, 0.3335, 0.5743], ["Ga", 0.1659, 0.6669, 0.5333], ["Ga", 0.3335, 0.9993, 0.5317], ["Ga", 0.1672, 0.1669, 0.532], ["Ga", 0.3317, 0.4993, 0.5315], ["Ga", 0.5, 0.8324, 0.5317], ["Ga", 0.5004, 0.3325, 0.5313], ["Ga", 0.6677, 0.6681, 0.5313], ["Ga", 0.8331, 0.0014, 0.5321], ["Ga", 0.6674, 0.167, 0.5324], ["Ga", 0.8339, 0.5, 0.5321], ["Ga", 0.0004, 0.8331, 0.532], ["Ga", 0.9996, 0.3331, 0.5329], ["N", 0.0, 0.5, 0.5185], ["N", 0.1667, 0.8333, 0.5185], ["N", 0.0, 0.0, 0.5185], ["N", 0.1667, 0.3333, 0.5185], ["N", 0.3333, 0.6667, 0.5185], ["N", 0.3333, 0.1667, 0.5185], ["N", 0.5, 0.5, 0.5185], ["N", 0.6667, 0.8333, 0.5185], ["N", 0.5, 0.0, 0.5185], ["N", 0.6667, 0.3333, 0.5185], ["N", 0.8333, 0.6667, 0.5185], ["N", 0.8333, 0.1667, 0.5185], ["Ga", 0.0, 0.5, 0.4776], ["Ga", 0.1667, 0.8333, 0.4776], ["Ga", 0.0, 0.0, 0.4776], ["Ga", 0.1667, 0.3333, 0.4776], ["Ga", 0.3333, 0.6667, 0.4776], ["Ga", 0.3333, 0.1667, 0.4776], ["Ga", 0.5, 0.5, 0.4776], ["Ga", 0.6667, 0.8333, 0.4776], ["Ga", 0.5, 0.0, 0.4776], ["Ga", 0.6667, 0.3333, 0.4776], ["Ga", 0.8333, 0.6667, 0.4776], ["Ga", 0.8333, 0.1667, 0.4776], ["N", 0.1667, 0.6667, 0.4642], ["N", 0.3333, 1.0, 0.4642], ["N", 0.1667, 0.1667, 0.4642], ["N", 0.3333, 0.5, 0.4642], ["N", 0.5, 0.8333, 0.4642], ["N", 0.5, 0.3333, 0.4642], ["N", 0.6667, 0.6667, 0.4642], ["N", 0.8333, 1.0, 0.4642], ["N", 0.6667, 0.1667, 0.4642], ["N", 0.8333, 0.5, 0.4642], ["N", 0.0, 0.8333, 0.4642], ["N", 1.0, 0.3333, 0.4642], ["Ga", 0.1667, 0.6667, 0.4233], ["Ga", 0.3333, 1.0, 0.4233], ["Ga", 0.1667, 0.1667, 0.4233], ["Ga", 0.3333, 0.5, 0.4233], ["Ga", 0.5, 0.8333, 0.4233], ["Ga", 0.5, 0.3333, 0.4233], ["Ga", 0.6667, 0.6667, 0.4233], ["Ga", 0.8333, 1.0, 0.4233], ["Ga", 0.6667, 0.1667, 0.4233], ["Ga", 0.8333, 0.5, 0.4233], ["Ga", 0.0, 0.8333, 0.4233], ["Ga", 1.0, 0.3333, 0.4233], ["N", 0.0, 0.5, 0.41], ["N", 0.1667, 0.8333, 0.41], ["N", 0.0, 0.0, 0.41], ["N", 0.1667, 0.3333, 0.41], ["N", 0.3333, 0.6667, 0.41], ["N", 0.3333, 0.1667, 0.41], ["N", 0.5, 0.5, 0.41], ["N", 0.6667, 0.8333, 0.41], ["N", 0.5, 0.0, 0.41], ["N", 0.6667, 0.3333, 0.41], ["N", 0.8333, 0.6667, 0.41], ["N", 0.8333, 0.1667, 0.41], ["Ga", 0.0, 0.5, 0.3691], ["Ga", 0.1667, 0.8333, 0.3691], ["Ga", 0.0, 0.0, 0.3691], ["Ga", 0.1667, 0.3333, 0.3691], ["Ga", 0.3333, 0.6667, 0.3691], ["Ga", 0.3333, 0.1667, 0.3691], ["Ga", 0.5, 0.5, 0.3691], ["Ga", 0.6667, 0.8333, 0.3691], ["Ga", 0.5, 0.0, 0.3691], ["Ga", 0.6667, 0.3333, 0.3691], ["Ga", 0.8333, 0.6667, 0.3691], ["Ga", 0.8333, 0.1667, 0.3691], ["N", 0.1667, 0.6667, 0.3557], ["N", 0.3333, 1.0, 0.3557], ["N", 0.1667, 0.1667, 0.3557], ["N", 0.3333, 0.5, 0.3557], ["N", 0.5, 0.8333, 0.3557], ["N", 0.5, 0.3333, 0.3557], ["N", 0.6667, 0.6667, 0.3557], ["N", 0.8333, 1.0, 0.3557], ["N", 0.6667, 0.1667, 0.3557], ["N", 0.8333, 0.5, 0.3557], ["N", 0.0, 0.8333, 0.3557], ["N", 1.0, 0.3333, 0.3557], ["H", 0.3333, 1.0, 0.3344], ["H", 0.1667, 0.1667, 0.3344], ["H", 0.3333, 0.5, 0.3344], ["H", 0.5, 0.8333, 0.3344], ["H", 0.6667, 0.6667, 0.3344], ["H", 0.6667, 0.1667, 0.3344], ["H", 0.8333, 0.5, 0.3344], ["H", 0.0, 0.8333, 0.3344], ["H", 1.0, 0.3333, 0.3344], ["Ga", 0.9896, 0.4963, 0.9957], ["Ga", 0.1672, 0.8361, 0.9982], ["Ga", 0.9989, 0.9992, 0.9993], ["Ga", 0.1631, 0.3302, 0.0064], ["Ga", 0.3334, 0.6679, 0.0053], ["Ga", 0.3354, 0.1688, 0.9999], ["Ga", 0.5031, 0.5028, 0.9993], ["Ga", 0.6709, 0.833, 0.9997], ["Ga", 0.5041, 0.0041, 0.9981], ["Ga", 0.664, 0.3346, 0.0018], ["Ga", 0.8272, 0.6623, 0.9982], ["Ga", 0.8315, 0.1635, 0.0004], ["N", 0.1628, 0.6645, 0.0112], ["N", 0.3362, 0.0001, 0.0127], ["N", 0.1667, 0.1663, 0.0142], ["N", 0.3316, 0.4992, 0.0133], ["N", 0.5016, 0.8342, 0.0127], ["N", 0.496, 0.3355, 0.0141], ["N", 0.6665, 0.6668, 0.0146], ["N", 0.8348, 0.999, 0.014], ["N", 0.6675, 0.1679, 0.0138], ["N", 0.8324, 0.5017, 0.0138], ["N", 0.9978, 0.8297, 0.0121], ["N", 0.9983, 0.3351, 0.0127], ["Ga", 0.1636, 0.6663, 0.0536], ["Ga", 0.3342, 0.9999, 0.0535], ["Ga", 0.1666, 0.1646, 0.0549], ["Ga", 0.335, 0.5001, 0.0552], ["Ga", 0.5025, 0.8357, 0.0542], ["Ga", 0.4994, 0.3338, 0.0542], ["Ga", 0.6678, 0.667, 0.0542], ["Ga", 0.8339, 0.9995, 0.0541], ["Ga", 0.6665, 0.1668, 0.0541], ["Ga", 0.8332, 0.5012, 0.0538], ["Ga", 0.9987, 0.8319, 0.0531], ["Ga", 0.9976, 0.334, 0.0542], ["N", 0.0, 0.5, 0.0676], ["N", 0.1667, 0.8333, 0.0676], ["N", 0.0, 0.0, 0.0676], ["N", 0.1667, 0.3333, 0.0676], ["N", 0.3333, 0.6667, 0.0676], ["N", 0.3333, 0.1667, 0.0676], ["N", 0.5, 0.5, 0.0676], ["N", 0.6667, 0.8333, 0.0676], ["N", 0.5, 0.0, 0.0676], ["N", 0.6667, 0.3333, 0.0676], ["N", 0.8333, 0.6667, 0.0676], ["N", 0.8333, 0.1667, 0.0676], ["Ga", 0.0, 0.5, 0.1085], ["Ga", 0.1667, 0.8333, 0.1085], ["Ga", 0.0, 0.0, 0.1085], ["Ga", 0.1667, 0.3333, 0.1085], ["Ga", 0.3333, 0.6667, 0.1085], ["Ga", 0.3333, 0.1667, 0.1085], ["Ga", 0.5, 0.5, 0.1085], ["Ga", 0.6667, 0.8333, 0.1085], ["Ga", 0.5, 0.0, 0.1085], ["Ga", 0.6667, 0.3333, 0.1085], ["Ga", 0.8333, 0.6667, 0.1085], ["Ga", 0.8333, 0.1667, 0.1085], ["N", 0.1667, 0.6667, 0.1219], ["N", 0.3333, 1.0, 0.1219], ["N", 0.1667, 0.1667, 0.1219], ["N", 0.3333, 0.5, 0.1219], ["N", 0.5, 0.8333, 0.1219], ["N", 0.5, 0.3333, 0.1219], ["N", 0.6667, 0.6667, 0.1219], ["N", 0.8333, 1.0, 0.1219], ["N", 0.6667, 0.1667, 0.1219], ["N", 0.8333, 0.5, 0.1219], ["N", 0.0, 0.8333, 0.1219], ["N", 1.0, 0.3333, 0.1219], ["Ga", 0.1667, 0.6667, 0.1628], ["Ga", 0.3333, 1.0, 0.1628], ["Ga", 0.1667, 0.1667, 0.1628], ["Ga", 0.3333, 0.5, 0.1628], ["Ga", 0.5, 0.8333, 0.1628], ["Ga", 0.5, 0.3333, 0.1628], ["Ga", 0.6667, 0.6667, 0.1628], ["Ga", 0.8333, 1.0, 0.1628], ["Ga", 0.6667, 0.1667, 0.1628], ["Ga", 0.8333, 0.5, 0.1628], ["Ga", 0.0, 0.8333, 0.1628], ["Ga", 1.0, 0.3333, 0.1628], ["N", 0.0, 0.5, 0.1761], ["N", 0.1667, 0.8333, 0.1761], ["N", 0.0, 0.0, 0.1761], ["N", 0.1667, 0.3333, 0.1761], ["N", 0.3333, 0.6667, 0.1761], ["N", 0.3333, 0.1667, 0.1761], ["N", 0.5, 0.5, 0.1761], ["N", 0.6667, 0.8333, 0.1761], ["N", 0.5, 0.0, 0.1761], ["N", 0.6667, 0.3333, 0.1761], ["N", 0.8333, 0.6667, 0.1761], ["N", 0.8333, 0.1667, 0.1761], ["Ga", 0.0, 0.5, 0.217], ["Ga", 0.1667, 0.8333, 0.217], ["Ga", 0.0, 0.0, 0.217], ["Ga", 0.1667, 0.3333, 0.217], ["Ga", 0.3333, 0.6667, 0.217], ["Ga", 0.3333, 0.1667, 0.217], ["Ga", 0.5, 0.5, 0.217], ["Ga", 0.6667, 0.8333, 0.217], ["Ga", 0.5, 0.0, 0.217], ["Ga", 0.6667, 0.3333, 0.217], ["Ga", 0.8333, 0.6667, 0.217], ["Ga", 0.8333, 0.1667, 0.217], ["N", 0.1667, 0.6667, 0.2304], ["N", 0.3333, 1.0, 0.2304], ["N", 0.1667, 0.1667, 0.2304], ["N", 0.3333, 0.5, 0.2304], ["N", 0.5, 0.8333, 0.2304], ["N", 0.5, 0.3333, 0.2304], ["N", 0.6667, 0.6667, 0.2304], ["N", 0.8333, 1.0, 0.2304], ["N", 0.6667, 0.1667, 0.2304], ["N", 0.8333, 0.5, 0.2304], ["N", 0.0, 0.8333, 0.2304], ["N", 1.0, 0.3333, 0.2304], ["H", 0.3333, 1.0, 0.2517], ["H", 0.1667, 0.1667, 0.2517], ["H", 0.3333, 0.5, 0.2517], ["H", 0.5, 0.8333, 0.2517], ["H", 0.6667, 0.6667, 0.2517], ["H", 0.6667, 0.1667, 0.2517], ["H", 0.8333, 0.5, 0.2517], ["H", 0.0, 0.8333, 0.2517], ["H", 1.0, 0.3333, 0.2517], ["O", 0.9435, 0.844, 0.8014], ["O", 0.9172, 0.5942, 0.8056], ["O", 0.2681, 0.4926, 0.6787], ["Si", 0.1852, 0.1397, 0.8333], ["Nb", 0.8478, 0.0067, 0.7478], ["Si", 0.9919, 0.739, 0.7878], ["O", 0.4757, 0.3027, 0.7506], ["O", 0.9596, 0.712, 0.7551], ["Nb", 0.5654, 0.6333, 0.754], ["O", 0.4544, 0.4201, 0.6674], ["O", 0.6886, 0.8302, 0.7699], ["O", 0.4128, 0.5501, 0.7721], ["Nb", 0.6575, 0.9827, 0.6447], ["Nb", 0.6453, 0.3868, 0.7664], ["N", 0.9165, 0.9093, 0.7295], ["O", 0.8534, 0.0437, 0.7919], ["O", 0.9867, 0.1958, 0.7541], ["Si", 0.2929, 0.9579, 0.8031], ["O", 0.307, 0.217, 0.8565], ["O", 0.5468, 0.0099, 0.9612], ["O", 0.3689, 0.9319, 0.8294], ["O", 0.6361, 0.3375, 0.9647], ["O", 0.9528, 0.4629, 0.6274], ["N", 0.2598, 0.7016, 0.7498], ["Nb", 0.9856, 0.0515, 0.8934], ["O", 0.3373, 0.6249, 0.6239], ["O", 0.7782, 0.6353, 0.9604], ["Nb", 0.6213, 0.4893, 0.8804], ["Nb", 0.8111, 0.324, 0.6488], ["Nb", 0.9877, 0.793, 0.7177], ["O", 0.8098, 0.6592, 0.6242], ["O", 0.9744, 0.8292, 0.6759], ["O", 0.7247, 0.819, 0.8262], ["O", 0.1635, 0.2179, 0.8991], ["N", 0.9401, 0.4751, 0.9583], ["O", 0.7603, 0.5096, 0.9056], ["Nb", 0.6968, 0.0624, 0.9359], ["Si", 0.5185, 0.9465, 0.8365], ["Nb", 0.3293, 0.4779, 0.643], ["N", 0.5251, 0.9673, 0.6221], ["O", 0.2401, 0.0651, 0.8118], ["O", 0.184, 0.8603, 0.9599], ["Si", 0.9082, 0.6, 0.8401], ["O", 0.8853, 0.3742, 0.6859], ["Nb", 0.7237, 0.2889, 0.8341], ["O", 0.3019, 0.3018, 0.7093], ["O", 0.3896, 0.0033, 0.7751], ["O", 0.7169, 0.9982, 0.7221], ["O", 0.8884, 0.2702, 0.8169], ["O", 0.692, 0.6715, 0.6675], ["N", 0.1703, 0.3146, 0.6279], ["O", 0.8612, 0.0903, 0.9096], ["O", 0.805, 0.8713, 0.8763], ["Si", 0.2699, 0.0294, 0.6425], ["O", 0.4986, 0.497, 0.6206], ["O", 0.0421, 0.0183, 0.9626], ["O", 0.7425, 0.3729, 0.7339], ["Si", 0.3097, 0.2199, 0.8907], ["O", 0.5917, 0.5318, 0.7219], ["O", 0.8892, 0.4562, 0.8511], ["O", 0.1807, 0.8972, 0.7219], ["O", 0.9852, 0.9906, 0.623], ["O", 0.6409, 0.6693, 0.9158], ["Si", 0.7087, 0.9024, 0.801], ["O", 0.6747, 0.5635, 0.7753], ["Nb", 0.491, 0.3568, 0.7058], ["O", 0.6152, 0.3525, 0.8567], ["Si", 0.1506, 0.5263, 0.7498], ["Nb", 0.6385, 0.5011, 0.648], ["O", 0.6904, 0.8227, 0.9621], ["O", 0.5803, 0.9278, 0.8068], ["O", 0.3675, 0.1604, 0.6225], ["O", 0.7218, 0.231, 0.922], ["O", 0.525, 0.732, 0.7254], ["Si", 0.4847, 0.062, 0.6874], ["Si", 0.6547, 0.6698, 0.9495], ["O", 0.5948, 0.8906, 0.913], ["O", 0.1591, 0.8136, 0.7923], ["O", 0.865, 0.9953, 0.6663], ["O", 0.0241, 0.7616, 0.848], ["O", 0.8947, 0.6043, 0.7041], ["Nb", 0.8486, 0.8241, 0.6504], ["O", 0.0675, 0.2449, 0.6867], ["N", 0.4598, 0.9381, 0.7122], ["O", 0.7761, 0.6221, 0.8502], ["O", 0.5766, 0.8512, 0.6754], ["O", 0.5125, 0.8354, 0.859], ["O", 0.3549, 0.9976, 0.6658], ["O", 0.6347, 0.1278, 0.6708], ["O", 0.0063, 0.49, 0.7346], ["Nb", 0.321, 0.8817, 0.7426], ["O", 0.1075, 0.4476, 0.7804], ["O", 0.2047, 0.4416, 0.731], ["O", 0.3205, 0.1595, 0.9622], ["O", 0.1725, 0.8888, 0.6249], ["O", 0.2966, 0.086, 0.9074], ["Nb", 0.1827, 0.0086, 0.9419], ["O", 0.8338, 0.1347, 0.9634], ["Si", 0.8798, 0.4572, 0.714], ["Nb", 0.9026, 0.8424, 0.8405], ["Nb", 0.6129, 0.7822, 0.8846], ["O", 0.1467, 0.2397, 0.8141], ["O", 0.0208, 0.9327, 0.9129], ["Nb", 0.7789, 0.4154, 0.9389], ["O", 0.5062, 0.5502, 0.963], ["O", 0.1811, 0.0927, 0.6605], ["O", 0.6777, 0.3601, 0.6253], ["O", 0.7012, 0.8489, 0.6239], ["O", 0.6289, 0.1022, 0.8479], ["O", 0.4751, 0.1805, 0.7049], ["O", 0.6628, 0.4064, 0.6772], ["Nb", 0.0479, 0.1434, 0.6529], ["Nb", 0.0123, 0.2616, 0.7936], ["N", 0.6542, 0.2954, 0.8], ["Si", 0.5687, 0.872, 0.7084], ["Si", 0.2047, 0.3696, 0.7026], ["O", 0.4532, 0.3596, 0.8992], ["N", 0.0325, 0.0324, 0.8512], ["O", 0.5388, 0.6012, 0.8685], ["N", 0.8301, 0.1775, 0.6304]]}, "definitions": "The barrier for holes is the channel's valence edge less the insulator's, and that for electrons is the insulator's conduction edge less the channel's. By our own rule, the glass's valence edge passes over one filled level for every 20 anions, which in oxides usually puts it 0.2 to 0.7 eV under the highest, and with nitrogen can put it further. Its conduction edge passes over up to as many empty levels that are spread over fewer than ten atoms.", "run_times": ["r²SCAN and HSE06 on the channel's crystal (4 atoms): 11 s on 16 vCPUs (Intel Xeon).", "melt, quench and vibrations of the glass with PET-MAD, 6 runs (102 atoms): 2,163 to 2,194 s each on 4 vCPUs (AMD EPYC).", "r²SCAN relaxation of the glass in the DFT code, 6 runs (102 atoms): 288 to 821 s each on 16 vCPUs (Intel Xeon).", "levels of the glass in the DFT code, once with HSE06 and twice with dielectric-dependent PBE0, 6 runs (102 atoms): 334 to 805 s each on 16 vCPUs (Intel Xeon).", "melt and quench of the insulator on the channel with PET-MAD, 10 runs (288 atoms): 973 to 1,496 s each on 16 vCPUs (AMD EPYC, Intel Xeon).", "r²SCAN relaxation of the stack in the DFT code, 10 runs (378 atoms): 355 to 1,874 s each on 16 vCPUs (Intel Xeon)."]}